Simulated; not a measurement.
{"formula": "CsTlSO4", "space_group": "Cmcm", "property": "band gap", "method": {"name": "HSE06, without phonons or spin–orbit coupling, but for the values that name the coupling", "program": "dft", "known_error": "In our tests on 56 compounds of Tl, Pb or Bi, HSE06 without spin–orbit coupling missed the measured gap by 0.5 eV on average, and was usually too wide."}, "notes": ["The change that spin–orbit coupling makes to the gap is from HSE06 made self-consistent with it.", "In our tests on 16 gaps under 4 eV, HSE06 with the coupling was 0.2 eV narrower than measured on average, and it can be 1 eV narrower in an ionic crystal."], "structure": {"cell": {"a": 6.142, "b": 10.773, "c": 8.354}, "sites": [["Cs", "4c", 0, 0.3222, 0.25], ["Tl", "4a", 0, 0, 0], ["S", "4c", 0, 0.6648, 0.25], ["O", "8f", 0, 0.2557, 0.6054], ["O", "8g", 0.198, 0.5841, 0.25]], "relaxed_in": "r²SCAN", "starting_structure": "a calculated one from the Alexandria database"}, "values": {"band_gap_eV": 4.53, "gap_type": "direct", "valence_top_at": "Γ", "conduction_bottom_at": "Γ", "least_direct_gap_eV": 4.53, "band_gap_with_spin_orbit_eV": 4.24, "least_direct_gap_with_spin_orbit_eV": 4.24}, "ground_state": {"method": "r²SCAN", "program": "dft", "energy_above_hull_meV_per_atom": 33, "band_gap_eV": 3.65, "band_gap_with_spin_orbit_eV": 3.34, "magnetic_order": "none"}, "run_times": {"this_property": ["HSE06 single point with band energies, 2 runs (14 atoms): 11 s (3×3×3 k-mesh, bands at 5 k-points) and 12 s (18 k-points, bands at 1 k-point) on 16 vCPUs (Intel Xeon).", "HSE06+SOC single point with band energies (14 atoms, 18 k-points, bands at 1 k-point): 70 s on 16 vCPUs (Intel Xeon).", "Together these used 25 vCPU-minutes."]}}